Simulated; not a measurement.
{"reaction": "SbMe2(hmds) → SbMe2 + hmds", "what": "Loss of hmds from (bis(trimethylsilyl)amido)dimethylantimony as a radical, in the gas", "ligands": {"Me": "methyl", "hmds": "bis(trimethylsilyl)amido"}, "about": "Each species is calculated as one uncharged molecule in vacuum, in its lowest form found, whatever its form in a real solid, liquid or vapour. Molecules are chosen to fill series, and some have never been made.", "series": ["Loss of hmds from MMe2(hmds) as a radical, in the gas", "Loss of X from SbMe2X as a radical, in the gas", "Loss of hmds from Sb(hmds)Z2 as a radical, in the gas"], "method": {"program": "The DFT code, in Gaussian basis sets, with all electrons and scalar relativity (X2C).", "structures": "Shapes, conformers and spins were searched with the learned potential OrbMol-v2. The lowest few of each spin were then relaxed in PBE0-D3(BJ), which also gave the harmonic vibrations. That used x2c-TZVPPall on C and H, and the energies' basis on other atoms.", "energies": "Single points on those structures, each with a search for lower electronic states, in x2c-TZVPPall (quadruple zeta from K on) with added diffuse functions, and with no counterpoise correction. Open shells are unrestricted, and so is a singlet where that lowers it. Each species has the spin that is lowest in ωB97M-V, which is the main method. ωB97M(2) is a double hybrid.", "CCSD(T)": "On restricted Hartree–Fock orbitals, in x2c-TZVPPall, plus MP2's change on going to x2c-QZVPPall with added diffuse functions. Hf to Hg instead have cc-pwCVTZ-PP and cc-pwCVQZ-PP, with core potentials. The valence is correlated, with any shells just under it, and the rest is frozen. It isn't extrapolated to a complete basis.", "thermal_terms": "An ideal gas at 1 bar, of rigid rotors with PBE0-D3(BJ)'s unscaled harmonic vibrations. The entropy of modes under about 100 cm⁻¹ is damped by Grimme's formula. Only one conformer counts, so entropies and free energies of floppy molecules are rough. All the methods share these terms, and the spin–orbit shift.", "charges_and_bond_orders": "Intrinsic charges and spin populations come from the DFT code's own form of intrinsic atomic orbitals, and bond orders are Wiberg–Mayer indices in similar orbitals.", "spin_orbit_coupling": "Its shift is that of self-consistent two-component PBE0, in a triple-zeta basis with spin–orbit core potentials on heavy atoms. A light degenerate radical has its first-order lowering instead, and a free F, Cl or Br atom has its hydride's shift plus that lowering (an atom's from the DFT code's built-in PBE atom)."}, "check_against_measurements": "This reaction counts as unchecked, as the check had too few cases like it. On 36 measured main-group bond enthalpies (nearly all to H, halogens or alkyls, and none of them to Ga or In), ωB97M-V is off by a mean of 10 kJ/mol (3.1%), and passes the marks that were set beforehand.", "check_of_the_search": "Of 139 random reactions that were searched again, with 2.5 times the effort and other random starts, 0 of 263 species and 2 of 32 saddles came out over 4 kJ/mol lower. The largest fall in a barrier was 41 kJ/mol (13%). The reaction enthalpies moved by a mean of 0.1 kJ/mol (0.04%). That leaves out 1 whose repeat hadn't ended.", "products_less_reactants": {"enthalpy_at_298_K_kJ_per_mol": {"ωB97M-V": 287.3, "PBE0-D3(BJ)": 277.5, "r²SCAN-D4": 258.9, "ωB97M(2)": 297.2, "CCSD(T)": 294.4}, "agreement": "The 5 values agree on its sign. They span 38 kJ/mol, or 13% of ωB97M-V's.", "its_parts_kJ_per_mol": {"ωB97M-V electronic energy": 297.9, "spin–orbit shift": -0.9, "PBE0-D3(BJ) zero-point energy": -12.6, "heating to 298 K": 3.0}, "PBE0-D3(BJ)_entropy_at_298_K_J_per_mol_K": 219, "ωB97M-V_Gibbs_energy_at_1_bar_kJ_per_mol": {"298 K": 222, "500 K": 178, "700 K": 135}, "D3(BJ)_dispersion's_part_of_PBE0's_value_kJ_per_mol": 34.7}, "the_broken_bond_in_PBE0-D3(BJ)": {"ligand": "hmds", "distances_Å": {"Sb–N": 2.059}, "bond_order": 0.82, "relaxed_force_constant_N_per_m": 247, "ligand's_intrinsic_charge_e": -0.4, "ligand's_Bader_charge_e": -0.56, "electronic_energy_to_part_the_unrelaxed_fragments_kJ_per_mol": 306, "their_relaxation_afterwards_kJ_per_mol": {"the rest": -3, "the ligand": -16}}, "ceilings_on_the_rate": {"method": "A rough ceiling, as no path was searched: the equilibrium constant, times the rate at which the two products would rejoin if every collision of hard spheres 5 Å across did so, and at most kT/h. A barrier to rejoining, a change of spin or the need to line up makes the real rate lower, perhaps by powers of ten. It's the forward rate alone, in the high-pressure limit, so a small molecule at a reactor's pressure can be far slower, and a surface far faster. The rates aren't checked against measurements, and an error of 10 kJ/mol changes one 8-fold at 300 °C. The methods share their entropies, whose error can be tenfold too, and isn't in the spread.", "200 °C": {"log10_of_the_rate_per_s": {"ωB97M-V": -10.6, "PBE0-D3(BJ)": -9.6, "r²SCAN-D4": -7.5, "ωB97M(2)": -11.7, "CCSD(T)": -11.4}, "spread_across_methods_in_powers_of_ten": 4.2, "in_ωB97M-V": {"set_by": "the products' parting", "ΔH_kJ_per_mol": 286, "log10_of_the_prefactor_of_exp(−ΔH/RT)_per_s": 20.9}}, "300 °C": {"log10_of_the_rate_per_s": {"ωB97M-V": -5.2, "PBE0-D3(BJ)": -4.3, "r²SCAN-D4": -2.6, "ωB97M(2)": -6.1, "CCSD(T)": -5.8}, "spread_across_methods_in_powers_of_ten": 3.5, "in_ωB97M-V": {"set_by": "the products' parting", "ΔH_kJ_per_mol": 284, "log10_of_the_prefactor_of_exp(−ΔH/RT)_per_s": 20.7}}, "400 °C": {"log10_of_the_rate_per_s": {"ωB97M-V": -1.4, "PBE0-D3(BJ)": -0.6, "r²SCAN-D4": 0.8, "ωB97M(2)": -2.1, "CCSD(T)": -1.9}, "spread_across_methods_in_powers_of_ten": 3.0, "in_ωB97M-V": {"set_by": "the products' parting", "ΔH_kJ_per_mol": 283, "log10_of_the_prefactor_of_exp(−ΔH/RT)_per_s": 20.6}}}, "species": [{"species": "SbMe2(hmds)", "name": "(bis(trimethylsilyl)amido)dimethylantimony", "formula": "C8H24NSbSi2", "spin": "singlet", "starts_relaxed": {"by the learned potential": 32, "by DFT, until clearly higher": 2}, "in_PBE0-D3(BJ)": {"bonds_to_the_centre": [{"ligand": "Me", "count": 2, "distances_Å": {"Sb–C": 2.158}, "bond_order": 0.92, "relaxed_force_constant_N_per_m": 201, "ligand's_intrinsic_charge_e": -0.25}, {"ligand": "hmds", "count": 1, "distances_Å": {"Sb–N": 2.059}, "bond_order": 0.82, "relaxed_force_constant_N_per_m": 247, "ligand's_intrinsic_charge_e": -0.4}], "angles_degrees": {"C–Sb–C": [96], "C–Sb–N": [100]}, "centre's_charge_e": {"intrinsic": 0.9, "Bader": 1.29}, "dipole_moment_D": 0.76, "highest_filled_level_eV": -6.45, "orbital_gap_eV": 6.15, "zero_point_energy_kJ_per_mol": 792.7, "entropy_at_298_K_J_per_mol_K": 632, "strongest_harmonic_infrared_bands_[cm⁻¹,km/mol]": [[837, 104], [856, 145], [894, 440], [949, 502], [1272, 150]], "atoms_Å": "Sb 0.000 0.000 0.000; C 2.117 0.137 0.391; H 2.427 1.144 0.659; H 2.352 -0.546 1.209; H 2.656 -0.187 -0.499; C -0.556 1.760 1.114; H 0.039 2.631 0.851; H -1.611 1.972 0.946; H -0.409 1.533 2.171; C -2.217 0.689 -3.986; Si -0.852 -0.253 -3.105; C 0.367 -0.925 -4.360; C -1.681 -1.744 -2.326; N -0.058 0.753 -1.916; Si 0.435 2.374 -2.329; C 1.930 2.970 -1.365; C -0.964 3.592 -2.054; C 0.971 2.492 -4.126; H -2.694 0.039 -4.725; H -1.868 1.580 -4.508; H -2.983 0.999 -3.272; H 1.164 -1.477 -3.855; H -0.136 -1.616 -5.042; H 0.832 -0.142 -4.960; H -2.191 -2.289 -3.126; H -0.976 -2.432 -1.855; H -2.429 -1.472 -1.578; H 1.760 3.088 -0.295; H 2.204 3.952 -1.760; H 2.785 2.307 -1.503; H -1.278 3.611 -1.008; H -1.836 3.330 -2.657; H -0.656 4.604 -2.330; H 1.232 3.533 -4.334; H 1.860 1.886 -4.309; H 0.206 2.197 -4.844"}}, {"species": "SbMe2", "name": "dimethylantimony", "formula": "C2H6Sb", "spin": "doublet", "⟨S²⟩_in_ωB97M-V": 0.754, "starts_relaxed": {"by the learned potential": 16, "by DFT, until clearly higher": 1}, "in_PBE0-D3(BJ)": {"bonds_to_the_centre": [{"ligand": "Me", "count": 2, "distances_Å": {"Sb–C": 2.16}, "bond_order": 0.97, "relaxed_force_constant_N_per_m": 205, "ligand's_intrinsic_charge_e": -0.23}], "angles_degrees": {"C–Sb–C": [93]}, "centre's_charge_e": {"intrinsic": 0.46, "Bader": 0.7}, "centre's_intrinsic_spin_population": 1.01, "dipole_moment_D": 0.82, "highest_filled_level_eV": -5.53, "orbital_gap_eV": 3.17, "zero_point_energy_kJ_per_mol": 187.7, "entropy_at_298_K_J_per_mol_K": 322, "strongest_harmonic_infrared_bands_[cm⁻¹,km/mol]": [[522, 40], [838, 24], [1455, 16], [3054, 23], [3163, 12]], "atoms_Å": "Sb 0.000 0.000 0.000; C 1.793 -0.312 -1.163; H 2.605 0.291 -0.754; H 2.077 -1.364 -1.120; H 1.621 -0.027 -2.200; C 0.912 -0.697 1.830; H 0.193 -0.646 2.646; H 1.244 -1.728 1.705; H 1.774 -0.073 2.070"}}, {"species": "hmds", "name": "bis(trimethylsilyl)aminyl radical", "formula": "C6H18NSi2", "smiles": "C[Si](C)(C)[N][Si](C)(C)C", "spin": "doublet", "⟨S²⟩_in_ωB97M-V": 0.754}], "run_times": ["search over shapes, conformers and spins, with the learned potential OrbMol-v2, 3 runs (9 to 36 atoms): 25 to 264 s each on 4 vCPUs (AMD EPYC, Intel Xeon).", "PBE0-D3(BJ) relaxations and vibrations, in the DFT code (36 atoms): 735 s on 16 vCPUs (Intel Xeon).", "single points in four functionals, with PBE0's charges and bond orders, in the DFT code (36 atoms): 289 s on 16 vCPUs (AMD EPYC).", "PBE0-D3(BJ) relaxations and vibrations, in the DFT code (9 atoms): 82 s on 4 vCPUs (AMD EPYC).", "single points in four functionals, with PBE0's charges and bond orders, in the DFT code (9 atoms): 71 s on 4 vCPUs (AMD EPYC).", "PBE0-D3(BJ) relaxations and vibrations, in the DFT code (27 atoms): 251 s on 8 vCPUs (AMD EPYC).", "single points in four functionals, with PBE0's charges and bond orders, in the DFT code (27 atoms): 218 s on 8 vCPUs (AMD EPYC).", "PBE0 single points without and with spin–orbit coupling, in the DFT code (36 atoms): 38 s on 16 vCPUs (AMD EPYC).", "CCSD(T) in a triple-zeta basis, and MP2 in a quadruple-zeta one, in the DFT code, 2 runs (27 to 36 atoms): 67 to 80 s each on one H200.", "PBE0 single points without and with spin–orbit coupling, in the DFT code (9 atoms): 20 s on 4 vCPUs (AMD EPYC).", "CCSD(T) in a triple-zeta basis, and MP2 in a quadruple-zeta one, in the DFT code (9 atoms): 71 s on 8 vCPUs (Intel Xeon).", "PBE0 single points without and with spin–orbit coupling, in the DFT code (27 atoms): 136 s on 8 vCPUs (AMD EPYC).", "PBE0-D3(BJ) single points of the two unrelaxed fragments, in the DFT code (27 atoms): 21 s on 8 vCPUs (AMD EPYC)."]}